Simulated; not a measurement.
{"fragment": "MoO2Br", "formula": "MoO2Br", "face": "tetragonal MoSi₂(110)", "about": "Part of a network of reactions for the thermal atomic layer deposition of MoSi2 on itself. The slab was cut from the crystal at rev-vdW-DF2's lattice (a = 3.215, c = 7.867 Å), and is 6.8 Å thick, with its lowest 50% of atoms held and Mo and Si outermost. In rev-vdW-DF2 its surface energy is 8% above that of the lowest face that was tried, (112), at chemical potentials midway between those of the film's equilibria with its two neighbouring solids. In rev-vdW-DF2's tests of this slab with Cl, CO and an adatom, a finer k-mesh than the energies' moved an energy of adsorption by up to 0.005 eV (0.2%), a wider cell (where the site was the same) by 0.007 eV (0.3%), and more held layers by 0.04 eV (2.1%), where the percentages are of those energies' mean size. The film is taken to be this form of the crystal, though it may grow in another, or be amorphous.", "method": "Plane-wave PAW DFT. rev-vdW-DF2 made the structures and vibrations, from starts that learned potentials proposed, and r²SCAN+rVV10, optB88-vdW and RPBE are single points on those structures. optB88-vdW is close kin to rev-vdW-DF2, so their agreement shows little, and RPBE has no dispersion, so it binds large fragments too weakly. A star marks what is adsorbed. Each fragment is alone in its cell on a clean face, where a film that grows is crowded and rough. Energies are electronic, with no zero-point energy unless they say so. The slab is Mo28Si56, with its lowest 42 atoms held, in a cell of 1.25 nm² by 22.5 Å, with a dipole correction. Its k-mesh is 2×2 shifted for structures and 3×3 for energies, which are extrapolated from a Gaussian smearing of 0.2 eV. Each energy had a search for lower electronic states. rev-vdW-DF2's also tested for a magnet, and the other methods have spin only where it found one. Free molecules and solids were relaxed in rev-vdW-DF2 too, in cells and meshes of their own, and each method has one cutoff for them and the slab. Atoms count as bonded within 1.22 times the sum of their covalent radii plus 0.1 Å, and hollows of different stacking aren't told apart. Wavenumbers are with the slab held still, so by the reduced mass the stretch of a bond to one of its atoms is too low, by up to about half where that atom is much the lighter.", "search": "The learned potential PET-MAD relaxed 112 starts, which were made by docking it at random sites. It then tried 64 changes to the lowest. Another learned potential relaxed 144 more starts. DFT relaxed 5 of the proposed structures.", "known_errors": ["Against 9 binding energies of H, O and small molecules on Ru, Rh and Ir, derived from measurements, the mean absolute error was 0.33 eV (29% of the mean size) in rev-vdW-DF2, 0.49 (43%) in r²SCAN+rVV10, 0.33 (29%) in optB88-vdW and 0.29 (25%) in RPBE. In rev-vdW-DF2, all of them were too strong. RPBE's error is mostly that of NH₃ and two alkanes, which it binds too weakly or not at all. In rev-vdW-DF2, 7 differences between them of over 0.2 eV (0.61 on average) were 25% off, and 100% had the right sign. So rev-vdW-DF2 missed our pass mark (0.2 eV and 25%, with differences under 50% off and 85% right in sign). Trends between faces are barely tested. No measured case had a halogen, a precursor or a large ligand, or was on Mo or a compound.", "In all 26 whole reactions that were checked against tabulated enthalpies (of metal halides, carbonyls and RuO₄), all four methods put the way from the gaseous precursor to the film too far uphill, by a mean 1.6 to 1.9 eV a molecule (47% to 57% of the mean size). Their spread doesn't show this error, and how it's shared among the steps is unknown.", "A random 75 early fragments were searched again, about three times as hard and from another seed. In rev-vdW-DF2 that found a state over 0.1 eV lower (3% of a mean formation energy) in 6 of them, by at most 0.8 eV. The larger ones among them had had about 50 to 65 starts on PET-MAD, where later ones have 112."], "first_starts_that_became_something_else_on_PET-MAD": {"MoOBr* + O*": 2}, "adsorption_energy_eV": {"reaction": "MoO2Br(g) → MoO2Br*", "unpaired_electrons_in_the_gas": 1, "rev-vdW-DF2": -4.64, "r²SCAN+rVV10": -4.73, "optB88-vdW": -4.61, "RPBE": -3.11, "range": "1.62 eV, 38% of their mean size (0.12 eV without RPBE)", "signs": "agree"}, "formation_energy_eV": {"reaction": "Mo(solid) + HBr(g) + 2 H2O(g) → MoO2Br* + 2.5 H2(g)", "rev-vdW-DF2": -2.93, "r²SCAN+rVV10": -2.86, "optB88-vdW": -3.21, "RPBE": -1.88, "range": "1.33 eV, 49% of their mean size (0.35 eV without RPBE)", "signs": "agree"}, "desorption": {"about": "Whole, by detailed balance with an ideal gas, assuming that every collision sticks with no barrier, on 15 sites a nm². It may react sooner. The adsorbate's atoms vibrate harmonically on a rigid slab, with imaginary modes and those under 50 cm⁻¹ raised to that, which understates the entropy of what is loosely bound.", "°C": [200, 300, 400], "rev-vdW-DF2_zero_point_change_on_adsorbing_eV": 0.02, "free_energy_of_adsorption_at_10_Pa_eV": {"rev-vdW-DF2": [-3.17, -2.87, -2.58], "r²SCAN+rVV10": [-3.26, -2.96, -2.67], "optB88-vdW": [-3.13, -2.84, -2.55], "RPBE": [-1.64, -1.34, -1.05]}, "log10_rate_constant_per_s": {"rev-vdW-DF2": [-30.0, -21.6, -15.7], "r²SCAN+rVV10": [-30.9, -22.3, -16.3], "optB88-vdW": [-29.6, -21.2, -15.4], "RPBE": [-13.7, -8.1, -4.2], "range": [17.2, 14.2, 12.1], "range_without_RPBE": [1.3, 1.1, 0.9]}}, "in_rev-vdW-DF2": {"bonded": "Mo to 2 Mo and 2 Si; Br to 1 Mo; O to 1 Mo (×2)", "bonds_to_the_slab_Å": {"Mo1–Si(s)": [2.39, 2.55], "Mo1–Mo(s)": [2.94, 2.94], "Br2–Mo(s)": [2.93], "O3–Mo(s)": [2.11], "O4–Mo(s)": [2.11]}, "own_bonds_Å": {"Mo1–Br2": 2.63, "Mo1–O3": 1.84, "Mo1–O4": 1.84}, "bader_charge_e": -1.2, "bader_charges_e": {"Mo1": 1.24, "Br2": -0.48, "O3": -0.98, "O4": -0.98}, "work_function_eV": {"clean": 4.45, "with_it": 4.83}, "d_band_centre_of_the_bonded_atoms_when_clean_eV": -0.11, "largest_move_of_a_slab_atom_Å": 0.19, "wavenumbers_cm-1": "54 77 100 138 152 173 175 238 319 373 668 691", "poses_and_their_eV_above_it_on_the_structures_mesh": [["Mo to 2 Mo and 2 Si; Br to 1 Mo; O to 1 Mo (×2)", 0.0], ["Mo to 2 Mo and 2 Si; Br to 1 Mo; O to 1 Mo", 0.2], ["Mo to 2 Mo and 2 Si; Br to 1 Mo; O to 1 Mo; O to 1 Mo and 1 Si", 0.25], ["Mo to 2 Mo and 2 Si; Br to 1 Mo; O to 1 Mo", 0.38]], "structure_Å": "Mo1 0.00 0.00 1.91; Br2 2.50 -0.49 2.57; O3 -0.93 -1.59 2.06; O4 -0.27 1.82 2.06; Si(s) 1.19 -0.23 -0.15; Si(s) -1.54 0.30 -0.09; Mo(s) -0.62 -2.20 0.06; Mo(s) 0.23 2.27 0.06; Mo(s) 3.67 -0.71 -0.11"}, "run_times": ["a search for a fragment's poses with the learned potential PET-MAD (88 atoms): 653 s on 16 vCPUs (Intel Xeon).", "relaxations with a learned potential, and not DFT (88 atoms): 22 s on one shared H100.", "rev-vdW-DF2 relaxation of a slab, 6 runs (84 to 88 atoms): 23 to 429 s each on 16 vCPUs (AMD EPYC, Intel Xeon).", "rev-vdW-DF2 single point on a slab, with a search for lower electronic states, 3 runs (84 to 88 atoms): 35 to 597 s each on 16 vCPUs (AMD EPYC, Intel Xeon).", "r²SCAN+rVV10 single point on a slab, with a search for lower electronic states, 2 runs (84 to 88 atoms): 130 to 251 s each on 16 vCPUs (Intel Xeon).", "optB88-vdW single point on a slab, with a search for lower electronic states, 2 runs (84 to 88 atoms): 54 to 63 s each on 16 vCPUs (AMD EPYC, Intel Xeon).", "RPBE single point on a slab, with a search for lower electronic states, 2 runs (84 to 88 atoms): 32 to 101 s each on 16 vCPUs (AMD EPYC, Intel Xeon).", "rev-vdW-DF2 force constants of an adsorbate by finite differences in the DFT code (88 atoms): 444 s on 16 vCPUs (Intel Xeon)."]}